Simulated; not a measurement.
{"subject": "Diffusion of one Pd adatom on bare cubic TaN(100), distorted", "series": ["Adatoms on bare cubic TaN(100), distorted, in which the adatom changes", "Pd adatoms on bare faces of compounds and semiconductors, in which the substrate changes"], "substrate": "The cell has Ta₄₈N₄₈ and one adatom, in 12.41 × 12.41 Å at 90°, and is 20.4 Å high. The slab was cut from the bulk crystal, with 3 atomic layers. The lowest is held at the bulk's places. The best arrangements from annealing with the learned potential PET-MAD-S were at most 0.01 eV lower in DFT. Its lattice constants are r²SCAN+rVV10's. Real cubic TaN has vacancies. This perfect, thin slab distorts, which in r²SCAN+rVV10 lifts one top N in four and lowers the energy by about 0.17 eV for each top Ta. That pattern is this cell's, not a measured one, and another functional or an adsorbate can change it. The clean slab was relaxed in each semilocal method, also from one random shake, which found nothing lower by over 0.02 eV.", "method": {"rev-vdW-DF2": "Plane-wave PAW in the DFT code, with a cutoff of 510 eV (the middle of a smooth one), 3 × 3 k-points centred on Γ, Gaussian smearing of 0.15 eV extrapolated to zero, and a dipole correction. Sites and saddles were run without spin, unless a test of each found a lower magnetic state. Each site and saddle is converged to 0.03 eV/Å on DFT's own forces, and each saddle's DFT curvature along its path is negative or nearly zero, unless a doubt says otherwise. Forces had an SCF tolerance of 1e-6 eV an atom, which is looser than the default. Each energy had the default, and the program's search for lower electronic states. In a magnetic slab that search keeps the order of the slab's moments.", "r²SCAN+rVV10": "Converged in the same way in the same cell, with a cutoff of 510 eV. Its points began at rev-vdW-DF2's, and it had no search of its own for other sites or paths.", "RPBE": "Converged in the same way in the same cell, with a cutoff of 510 eV. rev-vdW-DF2's points didn't give its barriers, so it had a search of its own, from those paths.", "search": "The learned potential PET-MAD-S v1.6.0, corrected to this case's 106 rev-vdW-DF2 points, proposed the structures. From 21 unlike places it found 11 sites and traced 11 paths between sites. Exchange with the surface's atoms isn't covered. Every energy here is DFT's, but which sites a saddle joins, and the stability of each point in other directions, rest on that corrected potential.", "left_out": "The energies have no zero-point or thermal part, and no spin–orbit coupling. The cell is neutral, and the surface has no defects but those named."}, "known_errors": ["Against 87 measured barriers on flat faces, mostly of metals, r²SCAN+rVV10's median error is 26% (0.08 eV), more often too high than too low, which misses our mark of 20%. Between cases that share an adatom or a substrate and differ by over 0.1 eV, it has the right order in 169 of 186 pairs, with a mean error of 47% of the mean difference. The measurements have errors too, and those of different laboratories sometimes differ severalfold. Only 9 of them aren't on metals (Ge(001), Si(001), TiO2(110), graphene), and there the median error is 31% (0.09 eV), or 26% in PBEsol.", "Against 26 measured adsorption energies of metal atoms, nearly all on metals, r²SCAN+rVV10's median error is 26% (0.53 eV; always guessing the measured median gives 15%), and it binds too strongly in 21. That misses our mark of 10%.", "A harder search from other starts, begun on another potential, was made for 19 random cases of this sort (4 slower ones, on the less symmetric faces above all, had not ended, and may do worse). It changed 1 of 18 barriers by over 0.03 eV (+0.12 eV), and 3 more had a value in only one of the searches. Rearranged structures are only met by chance, and it met one over 0.1 eV below the usual search's lowest in 4 of those cases. In one its lowest site was 0.1 eV (3%) lower.", "Thicker or wider slabs of this sort weren't tried with an adatom."], "meanings": "An adsorption energy is from the clean slab and the free atom, and is negative where the atom binds. A barrier for hopping is the highest saddle on the lowest route that was found from the adatom's lowest site to a copy of it, less that site's energy. A structure counts as rearranged, and not as a site, if an atom of the slab has left its place, or if the adatom lies over 2 Å below where it would touch the slab from above (by covalent radii).", "doubts": ["Some of these results are doubtful; see the notes after them."], "energies_eV": {"barrier for hopping, in the easiest direction": {"rev-vdW-DF2": 0.074, "r²SCAN+rVV10": 0.11}, "barrier for hopping, in any other direction": {"rev-vdW-DF2": 0.233, "r²SCAN+rVV10": 0.299}, "adsorption energy": {"rev-vdW-DF2": -3.119, "r²SCAN+rVV10": -3.336}}, "not_found": ["RPBE has no barrier for hopping in the easiest direction, as its search ended at its limit of paths or time with no route for that.", "The adsorption energy isn't given in RPBE, as atoms of this thin slab's middle layer have come off the held one."], "agreement_between_methods": ["The barrier for hopping spans 0.036 eV among these 2 methods, or 39% of their mean size.", "The adsorption energy spans 0.217 eV among these 2 methods, or 7% of their mean size.", "They agree on the sign of each energy that more than one of them gives."], "rates_per_second": {"about": "At 25, 100, 250 and 400 °C, for crossing one copy of that saddle from the site that its barrier counts from, by transition-state theory with no tunnelling or recrossing. Every method takes rev-vdW-DF2's prefactors, which treat the adatom alone, on a held slab, as a quantum harmonic oscillator. The prefactors haven't been checked against measurements, and an error of 0.1 eV in a barrier changes a rate 49-fold at 25 °C and 5.6-fold at 400 °C.", "hopping, in the easiest direction": {"prefactor": "1.2e12, 1.2e12, 1.1e12, 1.1e12 (from vibrations of 1.4, 1.4 and 4.7 THz at the site, and 1.9 and 4.2 THz across the saddle)", "note": "The barrier is under 3 kT from 25 °C in rev-vdW-DF2, and from 250 °C in r²SCAN+rVV10. The motion is then no longer by separate hops, and the rate is only a scale.", "rev-vdW-DF2": "6.5e10, 1.2e11, 2.2e11, 3.2e11", "r²SCAN+rVV10": "1.6e10, 3.8e10, 1.0e11, 1.7e11", "fastest_over_slowest": "4.1, 3.1, 2.2, 1.9"}, "hopping, in any other direction": {"prefactor": "1.2e12, 1.2e12, 1.2e12, 1.2e12 (from vibrations of 1.4, 1.4 and 4.7 THz at the site, and 1.6 and 4.7 THz across the saddle)", "rev-vdW-DF2": "1.4e8, 8.9e8, 7.1e9, 2.2e10", "r²SCAN+rVV10": "1.1e7, 1.1e8, 1.6e9, 7.2e9", "fastest_over_slowest": "13, 7.8, 4.3, 3.1"}}, "routes_in_rev-vdW-DF2": {"barrier for hopping, in the easiest direction": "On the corrected potential the route has 4 moves, of 1.6, 1.6, 1.6 and 1.6 Å, and advances by (0.0, 6.2) Å.", "barrier for hopping, in any other direction": "On the corrected potential the route has 6 moves, of 1.6, 1.6, 3.6, 2.7, 2.7 and 3.6 Å, and advances by (12.4, 6.2) Å."}, "sites_and_saddles_in_rev-vdW-DF2": {"lowest site": {"nearest_neighbours_A": "1 N at 2.10, 2 Ta at 2.78, 2 Ta at 3.28", "height_over_the_clean_slab's_outermost_atom_A": 1.55, "most_displaced_atom_of_the_slab": "N, by 0.20 Å", "adatom's_Bader_charge_e": -0.37, "adatom's_Hirshfeld_moment_muB": 0.0, "change_in_the_work_function_eV": 0.17, "atoms_around_the_adatom_A": "Pd 0.00 0.00 0.00; N -0.44 0.00 -2.06; Ta 1.31 1.48 -1.96; Ta 1.31 -1.48 -1.96; Ta -2.00 1.64 -2.02; Ta -2.00 -1.65 -2.02; N 2.86 0.00 -1.63; N -0.35 3.11 -1.91; N -0.35 -3.11 -1.91; N -3.44 0.00 -1.73"}, "saddle of the hop in the easiest direction": {"energy_over_the_lowest_site_eV": 0.074, "nearest_neighbours_A": "1 N at 2.46, 1 Ta at 2.65, 1 Ta at 2.69", "height_over_the_clean_slab's_outermost_atom_A": 1.71, "most_displaced_atom_of_the_slab": "N, by 0.17 Å", "adatom's_Bader_charge_e": -0.45, "adatom's_Hirshfeld_moment_muB": 0.0, "change_in_the_work_function_eV": 0.19, "adatom's_rough_share_of_the_motion_along_the_path": 0.95, "atoms_around_the_adatom_A": "Pd 0.00 0.00 0.00; N -0.04 1.18 -2.16; Ta 1.58 -0.42 -2.08; Ta -1.60 -0.52 -2.10; N -0.01 -2.09 -2.13; Ta 1.62 2.57 -2.19; N 3.13 1.08 -1.75; N -3.09 1.11 -1.85; Ta -1.67 2.74 -2.20; N 3.03 -2.03 -1.84; N -3.16 -2.00 -1.75"}, "saddle of the hop in another direction": {"energy_over_the_lowest_site_eV": 0.233, "nearest_neighbours_A": "1 N at 2.11, 1 Ta at 2.69, 1 Ta at 3.05, 1 Ta at 3.07", "height_over_the_clean_slab's_outermost_atom_A": 1.65, "most_displaced_atom_of_the_slab": "N, by 0.27 Å", "adatom's_Bader_charge_e": -0.34, "adatom's_Hirshfeld_moment_muB": 0.0, "change_in_the_work_function_eV": 0.15, "adatom's_rough_share_of_the_motion_along_the_path": 0.91, "atoms_around_the_adatom_A": "Pd 0.00 0.00 0.00; N 0.41 -0.38 -2.03; Ta -1.16 1.30 -2.06; Ta 1.80 1.32 -2.09; Ta -1.12 -1.93 -2.11; N 0.32 2.83 -1.68; N -2.74 -0.34 -2.04; Ta 1.86 -2.02 -2.14; N 0.34 -3.45 -1.62; N 3.46 -0.34 -2.00"}, "other site 1": {"energy_over_the_lowest_site_eV": 0.049, "nearest_neighbours_A": "2 Ta at 2.65", "height_over_the_clean_slab's_outermost_atom_A": 1.82, "most_displaced_atom_of_the_slab": "N, by 0.22 Å", "adatom's_Bader_charge_e": -0.51, "adatom's_Hirshfeld_moment_muB": 0.0, "change_in_the_work_function_eV": 0.2, "atoms_around_the_adatom_A": "Pd 0.00 0.00 0.00; Ta -0.43 -1.45 -2.17; Ta -0.43 1.45 -2.17; N 1.30 0.00 -2.32; N -2.07 0.00 -2.00; N 1.20 -3.10 -2.16; N 1.20 3.10 -2.16; Ta 2.85 -1.64 -2.31; Ta 2.85 1.64 -2.31; N -1.86 -3.09 -1.93; N -1.86 3.09 -1.93"}, "other site 2": {"energy_over_the_lowest_site_eV": 0.065, "nearest_neighbours_A": "2 Ta at 2.65", "height_over_the_clean_slab's_outermost_atom_A": 1.77, "most_displaced_atom_of_the_slab": "N, by 0.15 Å", "adatom's_Bader_charge_e": -0.5, "adatom's_Hirshfeld_moment_muB": 0.0, "change_in_the_work_function_eV": 0.19, "atoms_around_the_adatom_A": "Pd 0.00 0.00 0.00; Ta -1.57 0.05 -2.14; Ta 1.57 -0.06 -2.14; N 0.02 1.64 -2.23; N -0.02 -1.65 -2.22; N 3.06 1.56 -1.92; N -3.14 1.53 -1.81; N 3.14 -1.54 -1.81; N -3.06 -1.57 -1.92; Ta -1.65 3.03 -2.26; Ta 1.65 -3.04 -2.26"}}, "in_the_other_searches": {"RPBE": {"lowest site": {"nearest_neighbours_A": "1 Ta at 2.62, 1 Ta at 2.70", "size_of_the_adatom's_moment_muB": 0.0}}}, "clean_surface": {"work_function_eV": {"rev-vdW-DF2": 3.69, "r²SCAN+rVV10": 3.33, "RPBE": 3.24}, "top_layer's_d_band_centre_from_the_Fermi_level_eV": {"rev-vdW-DF2": {"Ta": 0.46}}, "largest_Hirshfeld_moment_of_an_atom_muB": {"rev-vdW-DF2": 0.0, "r²SCAN+rVV10": 0.34, "RPBE": 0.0}}, "free_atom": {"moment_muB": {"rev-vdW-DF2": 0.0, "r²SCAN+rVV10": 0.0, "RPBE": 0.0}}, "notes_on_the_results": {"doubts": ["The search in RPBE stopped at its limit of paths or time, with rival routes untraced, so a barrier may be too high, and the direction that is called the easiest is only the easiest that was found.", "The search met a structure in which the atom has gone beneath the surface, or displaced or reacted with its atoms, and which is 0.80 eV lower in RPBE. So any barriers are those of a metastable adatom, and the barrier to that structure, which wasn't calculated, may be lower.", "The clean slab is magnetic in r²SCAN+rVV10 (up to 0.34 μB on an atom), but not in rev-vdW-DF2 and RPBE. That magnetism may be an error of the functional, which its values then carry."]}, "run_times": ["r²SCAN+rVV10 relaxation of a clean slab (96 atoms): 7,028 s on 16 vCPUs (AMD EPYC).", "rev-vdW-DF2 relaxation of a clean slab, 2 runs (96 atoms): 578 to 790 s each on 16 vCPUs (AMD EPYC).", "search for sites and paths on the learned potential PET-MAD-S v1.6.0 (97 atoms): 426 s on 8 vCPUs (AMD EPYC).", "rev-vdW-DF2 single points that steer the search in the DFT code, 17 runs (97 atoms): 136 to 1,304 s each on 16 vCPUs (AMD EPYC, AMD EPYC 9755, Intel Xeon, Intel Xeon 6975P-C).", "search for sites and paths on the learned potential PET-MAD-S v1.6.0, corrected to the DFT points so far, 8 runs (97 atoms): 317 to 12,875 s each on 8 vCPUs (AMD EPYC, Intel Xeon).", "rev-vdW-DF2 points that settle a minimum, and its search for lower states, in the DFT code, 8 runs (97 atoms): 977 to 2,472 s each on 16 vCPUs (AMD EPYC, Intel Xeon).", "rev-vdW-DF2 points that settle a saddle, and its search for lower states, in the DFT code, 8 runs (97 atoms): 391 to 4,195 s each on 16 vCPUs (AMD EPYC, Intel Xeon).", "rev-vdW-DF2 single point of a clean slab, with the search for lower states, in the DFT code (96 atoms): 542 s on 16 vCPUs (AMD EPYC).", "rev-vdW-DF2 states of a free atom in the DFT code (1 atoms): 38 s on 8 vCPUs (AMD EPYC).", "rev-vdW-DF2 single points for the adatom's vibrations in the DFT code, 3 runs (97 atoms): 416 to 639 s each on 16 vCPUs (AMD EPYC, Intel Xeon).", "r²SCAN+rVV10 single point of a clean slab, with the search for lower states, in the DFT code (96 atoms): 89 s on one H100.", "r²SCAN+rVV10 states of a free atom in the DFT code (1 atoms): 108 s on 8 vCPUs (AMD EPYC).", "r²SCAN+rVV10 points that settle a minimum, and its search for lower states, in the DFT code, 3 runs (97 atoms): 1,773 to 6,594 s each on 32 vCPUs (AMD EPYC, Intel Xeon).", "r²SCAN+rVV10 points that settle a saddle, and its search for lower states, in the DFT code, 3 runs (97 atoms): 1,845 to 4,719 s each on 32 vCPUs (AMD EPYC, Intel Xeon).", "RPBE relaxation of a clean slab, 2 runs (96 atoms): 728 to 980 s each on 16 vCPUs (AMD EPYC).", "RPBE single point of a clean slab, with the search for lower states, in the DFT code (96 atoms): 894 s on 16 vCPUs (AMD EPYC).", "RPBE states of a free atom in the DFT code (1 atoms): 17 s on 8 vCPUs (AMD EPYC).", "RPBE points that settle a minimum, and its search for lower states, in the DFT code, 9 runs (97 atoms): 2,175 to 18,508 s each on 16 vCPUs (AMD EPYC, AMD EPYC 9755, Intel Xeon, Intel Xeon 6975P-C, Intel Xeon Platinum 8175M).", "RPBE points that settle a saddle, and its search for lower states, in the DFT code, 11 runs (97 atoms): 387 to 4,502 s each on 16 vCPUs (AMD EPYC, AMD EPYC 9755, Intel Xeon, Intel Xeon 6975P-C, Intel Xeon Platinum 8488C).", "RPBE single points that steer the search in the DFT code, 22 runs (97 atoms): 155 to 1,210 s each on 16 vCPUs (AMD EPYC 9755, Intel Xeon 6975P-C, Intel Xeon Platinum 8259CL, Intel Xeon Platinum 8375C, Intel Xeon Platinum 8488C).", "search for sites and paths on the learned potential PET-MAD-S v1.6.0, corrected to the DFT points so far, 4 runs (97 atoms): 3,586 to 5,467 s each on 16 vCPUs (AMD EPYC, Intel Xeon).", "rev-vdW-DF2 points that settle a minimum, and its search for lower states, in the DFT code (97 atoms): 80 s on one H100.", "r²SCAN+rVV10 points that settle a minimum, and its search for lower states, in the DFT code (97 atoms): 200 s on one H100."]}